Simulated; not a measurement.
{"formula": "CoTiO3", "space_group": "R-3", "property": "relaxed structure and ground state", "method": {"name": "BLYP", "program": "dft", "in_general": "The crystal is relaxed with density functional theory in a plane-wave PAW code, using BLYP, a GGA functional, with spin. DFT starts from a learned potential's guess (PET-MAD or PET-OMat) where that lies near the starting structure, and from the starting structure too where the guess goes far. A few collinear magnetic orders are tried wherever a moment survives, and the relaxation keeps the starting symmetry unless such an order lowers it. All this is at 0 K, for perfectly ordered crystals, without zero-point energy, spin–orbit coupling, a Hubbard U or long-range dispersion forces."}, "values": {"volume_Å3_per_atom": 10.73, "density_g_per_cm3": 4.79, "formation_energy_eV_per_atom": -2.22, "band_gap_eV": 0.28, "least_direct_gap_eV": 0.35, "magnetic_order": "antiferromagnetic", "net_spin_moment_μB_per_formula_unit": 0.0, "largest_atomic_spin_moment_μB": 2.43}, "structure": {"cell": {"a": 5.119, "c": 14.18}, "sites": [["Co", "6c", 0, 0, 0.1462], ["Ti", "6c", 0, 0, 0.3558], ["O", "18f", 0.0163, 0.3667, 0.9206]], "relaxed_in": "BLYP", "starting_structure": "a measured one from the Crystallography Open Database", "before_relaxation": {"space_group": "R-3", "cell": {"a": 5.065, "c": 13.92}, "sites": [["Co", "6c", 0, 0, 0.1451], ["Ti", "6c", 0, 0, 0.3535], ["O", "18f", 0.0203, 0.3777, 0.9217]]}}, "measured": ["Measured at an unlisted temperature: a = 5.065 Å and c = 13.920 Å (Newnham et al., Acta Crystallographica 17, 240, 1964; COD 2310633). The relaxed volume is 4.0% larger. In the measured cell, the relaxed fractional coordinates put every atom within 0.06 Å of its measured place."], "notes_on_the_results": {"notes": ["Relaxed CoTiO₃: space group R-3, 10 atoms in the primitive cell, 10.73 Å³ per atom, 4.79 g/cm³", "Neighbours: Co has 6 O (3 at 2.07 and 3 at 2.20 Å) [CoO₆ octahedron, angles 77 to 101°]. Ti has 6 O (3 at 1.89 and 3 at 2.14 Å) [TiO₆ octahedron, uneven bonds, angles 79 to 103°]. O has 2 Ti at 1.89 and 2.14 Å and 2 Co at 2.07 and 2.20 Å. The shortest Co–Ti distance is 2.97 Å, Co–Co 3.01 Å and Ti–Ti 3.02 Å.", "Formation energy: −2.220 eV per atom, from ferromagnetic hcp Co (space group P6_3/mmc), hcp Ti (space group P6_3/mmc) and O₂ molecules.", "Magnetism: antiferromagnetic, with no net moment. Spins are parallel out to 3.01 Å, and opposed in all of the Co–Co pairs at 4.15 Å and in none at 5.12 Å. The spins form alternating (001) layers, 4.7 Å apart. The moments within atomic spheres, whose radii are about 0.4 of each atom's shortest bond and so grow with it, are Co ±2.43, Ti ±0.05, O ±0.08 μB.", "This is the lowest state found from ten collinear starts. On the structure relaxed from parallel spins, rougher runs with fewer k-points give the states these energies in meV per Co, by the share of Co–Co pairs that are opposed: this order (none at 3.01 Å and all at 4.15 Å), −6.2; parallel, 0; 1/3 at 3.01 Å and none at 4.15 Å, +11.6; 1/3 at 3.01 Å and half at 4.15 Å, +11.7; all at 3.01 Å and all at 4.15 Å, +45. With the full k-points, and relaxed only where that promised a gain, this state lies 6.2 meV per Co below parallel spins. Relaxing this order promised next to no gain, so its structure is the one to which the parallel start relaxed. The list leaves out further states, from +13.1 up.", "Band gap (BLYP): 0.28 eV, indirect. The least direct gap is 0.35 eV. That is in the zone of the magnetic cell, which is twice as large as the crystal's primitive cell and folds its bands."]}, "run_times": {"this_calculation": ["BLYP single point, 8 runs: from 5 s (10 atoms, 196 k-points, spin-polarised, light settings) to 24 s (10 atoms, 256 k-points, spin-polarised, light settings) on 4 vCPUs, summing to 93 s.", "BLYP single point, 7 runs (spin-polarised): from 6 s (20 atoms, 100 k-points, light settings) to 37 s (40 atoms, 64 k-points, light settings) on 16 vCPUs, summing to 1.9 min.", "BLYP relaxation (10 atoms, 432 k-points, spin-polarised, 12 steps): 2.7 min on 16 vCPUs (Intel Xeon).", "BLYP single point with band energies, 2 runs (20 atoms, 500 k-points, spin-polarised): 53 s (bands at 26 k-points) and 2.1 min (bands at 119 k-points) on 16 vCPUs (Intel Xeon).", "Together these used 2.2 vCPU-hours."]}}